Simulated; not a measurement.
{"formula": "BaLaMg10", "space_group": "Pmmm", "property": "orbital make-up of the electronic states", "method": {"name": "r²SCAN, with Löwdin's projections of the states", "program": "our DFT code", "known_error": "In our tests on 61 crystals, our DFT code and VASP agreed within 0.05 eV on a centre and 1 point on a share nine times in ten, but another choice of orbitals often changes a share by 10 to 60% of itself, and typically moves a centre by 0.1 eV, or by 0.3 for an early metal's d and 0.7 for a metal's p."}, "notes": ["Our DFT code projects the states on free atoms' orbitals, made orthogonal by Löwdin's method, and our own script averages over energy, so counts and shares are approximate.", "A shell's centre is the mean energy of the middle 80% of its filled states, over all its element's atoms, and its marks are the means around their 10% and 90% points. Its count includes its share of the bonds, so a formally empty shell has one too.", "Energies are from the Fermi level, and states are counted down to −12 eV, or −17 for Ba 5p and La 5d. A shell may have gaps between its marks, so its centre is a mean and needn't be a level. Weight in a distant band can pull a mark far out, and the centre too.", "Densities of states are of both spins, and are converged to about 5%, except beside narrow peaks and in dips. Those at the Fermi level are averaged over about 0.1 eV, so beside a steep edge they take in its tail.", "The empty d shell of Ba is projected on for the shares, and not for the counts.", "The d shells of Ba and La are wide enough to take in part of the neighbours' states, so their weight in the filled states and at the Fermi level can be too high.", "The f shell of La is empty in the free atom, so its count is mixed in from other states, and its weight in the filled states and at the Fermi level depends much on the projection.", "These states are calculated without spin–orbit coupling, which would split Ba 5p."], "caution": "Some of these results are doubtful; see the notes after them.", "values": {"filled_shells": {"Ba 5p": {"electrons_per_atom": 6.0, "centre_eV": -14.01, "lower_mark_eV": -14.1, "upper_mark_eV": -13.9}, "La 5d": {"electrons_per_atom": 3.0, "centre_eV": -1.18, "lower_mark_eV": -3.3, "upper_mark_eV": -0.2}, "La 4f": {"electrons_per_atom": 0.1, "centre_eV": -0.79, "lower_mark_eV": -2.3, "upper_mark_eV": -0.1}}, "states_at_the_fermi_level_per_eV_per_atom": 0.55, "mean_states_per_eV_per_atom_in_ranges_from_the_fermi_level": {"−1.5 to 0 eV": 0.55, "−0.3 to 0 eV": 0.57, "0 to 0.3 eV": 0.51, "0 to 1.5 eV": 0.68}, "shares_at_the_fermi_level_percent": {"La 5d": 22, "Ba 5d": 17, "La 4f": 2, "the rest": 60}, "states_at_the_fermi_level_per_eV_per_atom_of_its_element": {"Ba 5d": 1.11, "La 5d": 1.44, "La 4f": 0.11}}, "structure": {"cell": {"a": 5.008, "b": 6.189, "c": 10.722}, "sites": [["Ba", "1a", 0, 0, 0], ["La", "1g", 0, 0.5, 0.5], ["Mg", "1d", 0.5, 0, 0.5], ["Mg", "1f", 0.5, 0.5, 0], ["Mg", "2q", 0, 0, 0.3398], ["Mg", "2r", 0, 0.5, 0.1751], ["Mg", "4v", 0.5, 0.2567, 0.2606]], "relaxed_in": "r²SCAN", "starting_structure": "a calculated one from the Alexandria database"}, "ground_state": {"method": "r²SCAN", "program": "our DFT code", "energy_above_hull_meV_per_atom": 21, "magnetic_order": "none"}, "notes_on_the_results": {"notes": ["Within 1.5 eV of the Fermi level the density of states, per eV and atom and averaged over about 0.1 eV, is highest (2.54) at the upper end of that range. Within 1.5 eV of the Fermi level it is lowest (0.38) at +0.55 eV.", "The rest of the states lies in shells that aren't named, such as most elements' outer s, or in no orbital, as between the atoms. At the Fermi level it is so large that the named shells are a poor description. Most metals' empty p shells aren't projected on, so their neighbours' counts and shares take in part of that weight."]}, "run_times": {"this_property": ["Our DFT code, r²SCAN single point with density of states, 2 runs (12 atoms, 168 k-points, 858-point k-mesh for the density of states): 25 to 37 s each on 16 vCPUs (AMD EPYC).", "Of these, the runs added for the analysis of the shells (methods run: r²SCAN) used 6.7 vCPU-minutes.", "Of these, the runs added for the analysis of the Fermi level (methods run: r²SCAN) used 9.9 vCPU-minutes.", "A calculation may also rest on runs that weren't added for it."]}}